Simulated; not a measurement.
{"formula": "Sc2PdZn16", "space_group": "R3m", "property": "electric field gradients and quadrupole couplings", "method": {"name": "r²SCAN", "program": "our DFT code", "known_error": "In our tests on 74 crystals, 83 quadrupole couplings of various elements lay typically 10% from the measured ones, and within 25% four times in five, though small ones can be far off."}, "notes": ["The gradients are for atoms at rest. Vzz is the tensor's principal value of largest size. A coupling is the size of eQVzz/h, for the isotope's tabulated quadrupole moment Q (Stone, IAEA, INDC(NDS)-0833, 2021). A site's number counts its element's sites in the structure's order.", "The gradient at Pd is what is left of large parts that cancel. In our repeats of gradients over 0.3 × 10²¹ V/m² that passed our other checks, our DFT code's and VASP's sizes differed by over a quarter at 3 of 36 sites of Pd and 12 of 55 of Pt."], "caution": "Some of these results are doubtful; see the notes after them.", "structure": {"cell": {"a": 8.731, "c": 12.862}, "sites": [["Sc", "3a", 0, 0, 0], ["Sc", "3a", 0, 0, 0.3323], ["Pd", "3a", 0, 0, 0.5673], ["Zn", "3a", 0, 0, 0.7701], ["Zn", "9b", 0.1637, 0.8363, 0.1485], ["Zn", "9b", 0.1659, 0.8341, 0.4975], ["Zn", "9b", 0.1736, 0.8264, 0.8463], ["Zn", "18c", 0.0354, 0.3681, 0.3302]], "relaxed_in": "r²SCAN", "starting_structure": "a calculated one from the Alexandria database"}, "values": {"sites": {"Sc1": {"Vzz_1e21_V_per_m2": 0.04, "asymmetry": 0.0, "Vzz_axis": "along c (towards a neighbouring Zn)", "isotope": "45Sc", "quadrupole_coupling_size_MHz": 0.236, "highest_NQR_line_MHz": 0.051}, "Sc2": {"Vzz_1e21_V_per_m2": -0.33, "asymmetry": 0.0, "Vzz_axis": "along c (towards a neighbouring Pd)", "isotope": "45Sc", "quadrupole_coupling_size_MHz": 1.75, "highest_NQR_line_MHz": 0.375}, "Pd": {"Vzz_1e21_V_per_m2": -0.46, "asymmetry": 0.0, "isotope": "105Pd", "quadrupole_coupling_size_MHz": 7.32, "highest_NQR_line_MHz": 2.2}, "Zn1": {"Vzz_1e21_V_per_m2": -2.95, "asymmetry": 0.0, "isotope": "67Zn", "quadrupole_coupling_size_MHz": 8.7, "highest_NQR_line_MHz": 2.61}, "Zn2": {"Vzz_1e21_V_per_m2": 1.91, "asymmetry": 0.01, "isotope": "67Zn", "quadrupole_coupling_size_MHz": 5.64, "highest_NQR_line_MHz": 1.69}, "Zn3": {"Vzz_1e21_V_per_m2": 0.93, "asymmetry": 0.83, "isotope": "67Zn", "quadrupole_coupling_size_MHz": 2.73, "highest_NQR_line_MHz": 0.743}, "Zn4": {"Vzz_1e21_V_per_m2": -1.96, "asymmetry": 0.48, "isotope": "67Zn", "quadrupole_coupling_size_MHz": 5.77, "highest_NQR_line_MHz": 1.66}, "Zn5": {"Vzz_1e21_V_per_m2": -2.26, "asymmetry": 0.86, "isotope": "67Zn", "quadrupole_coupling_size_MHz": 6.66, "highest_NQR_line_MHz": 1.8}}}, "ground_state": {"method": "r²SCAN", "program": "our DFT code", "energy_above_hull_meV_per_atom": 8, "magnetic_order": "none"}, "notes_on_the_results": {"notes": ["At Sc1, a coarser mesh of k-points changes the gradient by 62%.", "At Pd, Zn1, Zn2, Zn3, Zn4 and Zn5, a coarser mesh of k-points may change the gradient by up to a quarter, or by 0.04 × 10²¹ V/m² where it is small.", "Where the asymmetry is near 1, Vzz's sign and axis say little."]}, "run_times": {"this_property": ["Our DFT code, r²SCAN single point with electric field gradients, 2 runs (19 atoms): 23 s (400 k-points) and 36 s (704 k-points) on 16 vCPUs (AMD EPYC)."]}}